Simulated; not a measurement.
{"series": "surface segregation, as the face changes (dopant: P; crystal: Ge; cover: none)", "what_changes": "the face", "about": "These values are gathered from the members' own records, and the series may have further members that aren't given here. A pair of members is compared in the methods that have both. The methods disagree on it if two put it in opposite orders, each by more than any stated margin, and it's otherwise too close to tell if one is within that margin. Signs are counted likewise. A percentage is null where the mean size is within the margin. Agreement between methods doesn't show that they're right.", "quantities": [{"quantity": "the segregation energy from a deep layer to the lowest site in the outermost layer of the atoms that it replaces, with any cover left in place, in eV", "methods_and_checks": ["Plane-wave PAW DFT on slabs in the DFT code, with no zero-point terms. The structures were relaxed with r²SCAN+rVV10, and any other method is a single point on those. This sort of step missed our check against measurements. Against 6 measured segregation enthalpies on Si(001) and Ge(001), r²SCAN+rVV10 was off by 0.29 eV on average (53% of their mean size), and too low in 4. On the same structures the error was 0.30 eV (53%) in HSE06-D3(BJ), 0.26 eV (47%) in rev-vdW-DF2, 0.28 eV (51%) in RPBE. Of 9 differences over 0.3 eV between those cases, r²SCAN+rVV10 had the right sign in 8, and was off by 0.39 eV (72%) on average. The references are all one laboratory's, from growth that may not have reached equilibrium, and no compound was checked. RPBE has no dispersion term, so can put a state that dispersion binds, as it does a large adsorbed molecule, far too high. The methods' agreement is therefore also counted without it. "], "members": [{"member": "(001)-2×1, in a cell of four dimers", "r²SCAN+rVV10": -0.83, "HSE06-D3(BJ)": -0.81, "rev-vdW-DF2": -0.58, "RPBE": -0.6}, {"member": "(111)-2×2 with adatoms", "r²SCAN+rVV10": -0.02, "HSE06-D3(BJ)": 0.03, "rev-vdW-DF2": 0.11, "RPBE": 0.11}], "agreement": {"margin": 0.03, "all methods but RPBE": {"on_each_member's_sign": {"agree": 1, "disagree": 0, "too_close_to_tell": 1}, "on_each_pair's_order": {"agree": 1, "disagree": 0}}, "all methods": {"on_each_member's_sign": {"agree": 1, "disagree": 0, "too_close_to_tell": 1}, "on_each_pair's_order": {"agree": 1, "disagree": 0}}, "HSE06-D3(BJ) against r²SCAN+rVV10": {"on_each_member's_sign": {"agree": 1, "disagree": 0, "too_close_to_tell": 1}, "on_each_pair's_order": {"agree": 1, "disagree": 0}, "mean_difference": 0.035, "mean_absolute_difference_as_percent_of_the_mean_size": 8.2, "mean_absolute_difference_in_changes_between_members_as_percent_of_their_mean_size": 3.7}, "rev-vdW-DF2 against r²SCAN+rVV10": {"on_each_member's_sign": {"agree": 1, "disagree": 0, "too_close_to_tell": 1}, "on_each_pair's_order": {"agree": 1, "disagree": 0}, "mean_difference": 0.19, "mean_absolute_difference_as_percent_of_the_mean_size": 44.7, "mean_absolute_difference_in_changes_between_members_as_percent_of_their_mean_size": 14.8}, "RPBE against r²SCAN+rVV10": {"on_each_member's_sign": {"agree": 1, "disagree": 0, "too_close_to_tell": 1}, "on_each_pair's_order": {"agree": 1, "disagree": 0}, "mean_difference": 0.18, "mean_absolute_difference_as_percent_of_the_mean_size": 42.4, "mean_absolute_difference_in_changes_between_members_as_percent_of_their_mean_size": 12.3}}}, {"quantity": "the segregation energy from a deep layer to the lowest site in the second outermost layer of the atoms that it replaces, with any cover left in place, in eV", "methods_and_checks": ["Plane-wave PAW DFT on slabs in the DFT code, with no zero-point terms. The structures were relaxed with r²SCAN+rVV10, and any other method is a single point on those. This sort of step missed our check against measurements. Against 6 measured segregation enthalpies on Si(001) and Ge(001), r²SCAN+rVV10 was off by 0.29 eV on average (53% of their mean size), and too low in 4. On the same structures the error was 0.30 eV (53%) in HSE06-D3(BJ), 0.26 eV (47%) in rev-vdW-DF2, 0.28 eV (51%) in RPBE. Of 9 differences over 0.3 eV between those cases, r²SCAN+rVV10 had the right sign in 8, and was off by 0.39 eV (72%) on average. The references are all one laboratory's, from growth that may not have reached equilibrium, and no compound was checked. RPBE has no dispersion term, so can put a state that dispersion binds, as it does a large adsorbed molecule, far too high. The methods' agreement is therefore also counted without it. "], "members": [{"member": "(001)-2×1, in a cell of four dimers", "r²SCAN+rVV10": -0.57, "HSE06-D3(BJ)": -0.61, "rev-vdW-DF2": -0.48, "RPBE": -0.49}, {"member": "(111)-2×2 with adatoms", "r²SCAN+rVV10": -0.89, "HSE06-D3(BJ)": -0.84, "rev-vdW-DF2": -0.66, "RPBE": -0.72}], "agreement": {"margin": 0.03, "all methods but RPBE": {"on_each_member's_sign": {"agree": 2, "disagree": 0}, "on_each_pair's_order": {"agree": 1, "disagree": 0}}, "all methods": {"on_each_member's_sign": {"agree": 2, "disagree": 0}, "on_each_pair's_order": {"agree": 1, "disagree": 0}}, "HSE06-D3(BJ) against r²SCAN+rVV10": {"on_each_member's_sign": {"agree": 2, "disagree": 0}, "on_each_pair's_order": {"agree": 1, "disagree": 0}, "mean_difference": 0.005, "mean_absolute_difference_as_percent_of_the_mean_size": 6.2, "mean_absolute_difference_in_changes_between_members_as_percent_of_their_mean_size": 28.1}, "rev-vdW-DF2 against r²SCAN+rVV10": {"on_each_member's_sign": {"agree": 2, "disagree": 0}, "on_each_pair's_order": {"agree": 1, "disagree": 0}, "mean_difference": 0.16, "mean_absolute_difference_as_percent_of_the_mean_size": 21.9, "mean_absolute_difference_in_changes_between_members_as_percent_of_their_mean_size": 43.8}, "RPBE against r²SCAN+rVV10": {"on_each_member's_sign": {"agree": 2, "disagree": 0}, "on_each_pair's_order": {"agree": 1, "disagree": 0}, "mean_difference": 0.125, "mean_absolute_difference_as_percent_of_the_mean_size": 17.1, "mean_absolute_difference_in_changes_between_members_as_percent_of_their_mean_size": 28.1}}}]}